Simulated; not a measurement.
{"formula": "ZnNb4Se8", "space_group": "P6_3/mmc", "property": "relaxed structure and formation energy", "method": {"name": "r²SCAN", "program": "dft", "known_error": "On compounds other than oxides and halides in our tests, it missed measured formation enthalpies by 0.06 eV per atom and volumes by 1.6% on average. Its competing phases and elements may have used any of our builds. Put on one zero, their energies agreed within 0.13 meV per atom in nine of ten, but about one magnetic run in fifty ended in another state."}, "notes": ["A learned potential took the relaxation's first steps, and DFT finished it. No distortion of lower symmetry was looked for, except any that an order of spins or orbitals brings, so the crystal may be unstable against one.", "The hull is built from a list of measured and predicted phases of these elements, in the same method. Most of those were relaxed by a learned potential and then loosely by DFT, which in a few left the potential's cell as it was.", "In our tests the cohesive energies of 22 transition metals missed by 0.4 eV per atom on average, and a compound carries its elements' errors in proportion.", "The states at the Fermi level are averaged over about 0.1 eV.", "A label such as Nb1 counts that element's sites, in the structure's order.", "The formation energy is relative to hcp Zn, bcc Nb and trigonal Se.", "Our list of phases has no other structure of this formula, so none was compared."], "values": {"formation_energy_eV_per_atom": -0.979, "energy_above_hull_meV_per_atom": 22, "cohesive_energy_eV_per_atom": 4.63, "band_gap_eV": 0.0, "states_at_fermi_level_per_eV_per_atom": 0.27, "unenhanced_sommerfeld_coefficient_mJ_per_K2_per_mol_of_atoms": 0.64, "density_g_per_cm3": 6.45, "volume_Å3_per_atom": 21.17, "magnetic_order": "none", "dimensions_of_bonding": 3, "is_polar": false, "nearest_neighbours_Å": {"Nb–Se": 2.57, "Zn–Se": 2.62}, "neighbours": {"Zn": "6 Se at 2.62 Å [ZnSe₆ octahedron, angles 86 to 94°]", "Nb1": "6 Se at 2.63 Å, 2 Zn at 3.24 Å and 6 Nb at 3.50 Å [NbSe₆ trigonal prism]", "Nb2": "6 Se (2 at 2.57 and 4 at 2.64 Å) and 4 Nb (2 at 3.26 and 2 at 3.50 Å) [NbSe₆ trigonal prism]", "Se1": "3 Nb at 2.57 Å", "Se2": "1 Zn at 2.62 Å and 3 Nb (1 at 2.63 and 2 at 2.64 Å)"}, "lowest_mixture_of_other_formulas": [{"formula": "Nb5Se8", "space_group": "P6_3/mmc", "share_of_atoms": 0.5, "formation_energy_eV_per_atom": -1.043, "structure_is_by_analogy": true}, {"formula": "NbSe2", "space_group": "P6_3/mmc", "share_of_atoms": 0.346, "formation_energy_eV_per_atom": -1.006, "structure_is_from": "the Materials Project"}, {"formula": "ZnSe", "space_group": "F-43m", "share_of_atoms": 0.154, "formation_energy_eV_per_atom": -0.851, "structure_is_from": "the Materials Project"}], "energy_above_that_mixture_meV_per_atom": 22}, "structure": {"cell": {"a": 7.001, "c": 12.969}, "sites": [["Zn", "2a", 0, 0, 0], ["Nb", "2b", 0, 0, 0.25], ["Nb", "6h", 0.4885, 0.977, 0.25], ["Se", "4f", "1/3", "2/3", 0.1154], ["Se", "12k", 0.1698, 0.3396, 0.6243]], "relaxed_in": "r²SCAN", "before_relaxation": {"source": "a guess, made by putting other elements into another crystal's structure, and relaxing or resizing it with learned potentials", "space_group": "P6_3/mmc", "cell": {"a": 7.006, "c": 13.009}, "sites": [["Zn", "2a", 0, 0, 0], ["Nb", "2b", 0, 0, 0.25], ["Nb", "6h", 0.4901, 0.9802, 0.25], ["Se", "4f", "1/3", "2/3", 0.1165], ["Se", "12k", 0.1691, 0.3382, 0.6246]]}}, "notes_on_the_results": {"notes": ["Through its 6 Se, Zn shares faces with 2 Nb, and corners with 12 Nb. Through its 6 Se, Nb1 shares faces with 2 Zn, and edges with 6 Nb. Through its 6 Se, Nb2 shares edges with 6 Nb, and corners with 4 Zn.", "The relaxed crystal is itself among the listed phases, one built by analogy with a form of MnNb₄Se₈.", "No lower state came from starting with parallel or opposed spins."]}, "run_times": {"relaxation_and_ground_state": ["The learned potential PET-MAD, first guess at the structure, which DFT may not use (26 atoms): 10 s on 4 vCPUs (Intel Xeon).", "r²SCAN single point, 3 runs (26 atoms): from 9 s (100 k-points, light settings) to 33 s (75 k-points, light settings) on 4 vCPUs, summing to 72 s.", "r²SCAN single point, 10 runs: from 15 s to 59 s (both of those: 26 atoms, 75 k-points, spin-polarised, light settings) on 16 vCPUs, summing to 5.2 min.", "r²SCAN relaxation (26 atoms, 81 k-points, 6 steps): 26 s on 16 vCPUs (Intel Xeon).", "r²SCAN single point with band energies, 4 runs (26 atoms, 108 k-points): from 30 s (bands at 21 k-points) to 2.0 min (bands at 148 k-points) on 16 vCPUs (Intel Xeon), summing to 3.8 min.", "Together these used 2.6 vCPU-hours."]}}